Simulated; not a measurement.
{"formula": "Ti3TlC", "space_group": "Pm-3m", "property": "electric field gradients and quadrupole couplings", "method": {"name": "r²SCAN", "program": "dft", "known_error": "In our tests on 74 crystals, none a known magnet or with a U, 83 quadrupole couplings lay typically 10% from the measured ones, but small ones can be far off, and in four salts with nearly degenerate d orbitals Fe's Mössbauer splittings were mostly 1.6 to 3 times too large."}, "notes": ["The gradients are for atoms at rest. Vzz is the tensor's principal value of largest size. A coupling is the size of eQVzz/h, for the isotope's tabulated quadrupole moment Q (Stone, IAEA, INDC(NDS)-0833, 2021).", "Spin–orbit coupling is left out, which can move the gradients at and beside Tl. In our tests it moved some heavy elements' by next to nothing, and Bi's in Bi₂Se₃ by over half.", "We haven't compared a gradient at Tl with measurement, so the known error doesn't cover it.", "The gradients are those of the magnetic state, whose order, uneven filling of the orbitals or slight distortion can give a site a gradient or an asymmetry that the structure's symmetry forbids. Where it makes a site's atoms differ, the largest is given. An NQR line leaves out the hyperfine field of that order, which would split it."], "caution": "Some of these results are doubtful; see the notes after them.", "structure": {"cell": {"a": 4.242}, "sites": [["Ti", "3c", 0, 0.5, 0.5], ["Tl", "1a", 0, 0, 0], ["C", "1b", 0.5, 0.5, 0.5]], "relaxed_in": "r²SCAN", "starting_structure": "a calculated one from the Materials Project"}, "values": {"sites": {"Ti": {"Vzz_1e21_V_per_m2": -11.8, "asymmetry": 0.0, "Vzz_axis": "along ⟨100⟩ (towards a neighbouring C)", "isotope": "49Ti", "quadrupole_coupling_size_MHz": 70.3, "highest_NQR_line_MHz": 15.1}, "Tl": {"Vzz_1e21_V_per_m2": -0.28, "asymmetry": 0.0}, "C": {"Vzz_1e21_V_per_m2": 0.02}}}, "ground_state": {"method": "r²SCAN", "program": "dft", "energy_above_hull_meV_per_atom": 15, "magnetic_order": "antiferromagnetic"}, "notes_on_the_results": {"notes": ["Among the atoms of Ti, Vzz lies along 3 different directions.", "At Tl and C, a coarser mesh of k-points may change the gradient by up to a quarter, or by 0.04 × 10²¹ V/m² where it is small.", "At C the asymmetry comes out as 0.00. Only Vzz is given as a value, and it shows only that the gradient is near zero, since in a metal so small a one may be mostly the k-mesh's noise.", "The remaining notes are on the crystal's structure and ground state.", "DFT often gives a metal weak moments that the real one lacks, so this one's may not be real."]}, "run_times": {"this_property": ["r²SCAN single point with electric field gradients, 2 runs (10 atoms, spin-polarised): 21 s (1,210 k-points) and 32 s (2,560 k-points) on 16 vCPUs (AMD EPYC)."]}}